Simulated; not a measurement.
{"property": "capture of carriers at a defect's level", "host": "β-Ga₂O₃", "formula": "Ga2O3", "space_group": "C2/m", "defect": "Nb on a site of Ga", "symbol": "Nb_Ga", "level": "(+2/+1)", "lies_on": "site 2 of Ga's 2 kinds (6 O at a mean 2.00 Å in the crystal)", "series": ["Capture at the levels of Nb_Ga in β-Ga₂O₃", "Capture at the (+2/+1) level of Nb_Ga in β-Ga₂O₃, alone and with a neighbouring defect", "Capture at the (+2/+1) level of defects on a site of Ga in β-Ga₂O₃", "Capture at the (+2/+1) level of Nb on a cation's site, in several hosts"], "method": "Every value is calculated by DFT, and not measured, in our plane-wave PAW DFT code. Each is under its method's name: the screened hybrid HSE06; DD-r²SCAN, which is r²SCAN with a share of 1/ε∞ = 0.265 of unscreened exact exchange; the middle-range hybrid HISS; or plain r²SCAN, whose gap is too narrow. The cell has 170 sites, on r²SCAN's lattice, with one mean-value k-point and smooth cutoffs centred on 510 eV (HSE06 and HISS) and 540 eV (DD-r²SCAN and r²SCAN). Each charge's start came from a search of many sites, shapes and spins in r²SCAN and HSE06. HSE06 relaxed those starts. To find two states that a downhill path joins, one charge's structure is then given the other charge and relaxed. Each method relaxed both states at those spins, and followed each along the line through the minima, with closed shells kept unpolarised. Lower electronic states were searched for at both minima's structures, and not at the other points. The points take a looser SCF tolerance than the default, which moved a test's energy by under 0.2 meV. Where the carrier leaves its orbital on the defect, the difference of the two curves is extended as a straight line. Levels have Kumagai and Oba's correction (Phys. Rev. B 89, 195205), and count from that method's own band edges. The ions beyond the cell are added, as a second vibration that a point charge displaces, to the relaxation energies, Huang–Rhys factors, light, barriers and cross-sections. Cross-sections follow Alkauskas, Yan and Van de Walle (Phys. Rev. B 90, 075202), on each method's anharmonic curves. All take HSE06's electron–phonon coupling with the bands within 26 meV of the edge, uncorrected for the cell's charge, and a point charge's Sommerfeld factor at HSE06's harmonic mean mass. That analysis is by our own code. There is no spin–orbit coupling, dispersion term, vibrational entropy or narrowing of the gap by vibrations.", "lab_check": {"result": "This kind missed most of the marks that were set before it was compared with measurements. Only its levels passed. The figures are HSE06's, mostly for Si, Ge and GaN, and no gate oxide or silicon nitride was checked.", "levels": "Passed in HSE06 and DD-r²SCAN, and missed in the other two. 55 of 57 were found, and missed by 0.13 eV on average (10% of the gap), and by up to 0.67. DD-r²SCAN's missed by 0.13, HISS's by 0.18 and r²SCAN's by 0.28. Differences within a host missed by 0.14 eV, which is 90% of their mean size, though those over 0.2 eV had the right sign in 93% of pairs. The only three in oxides (Ga₂O₃ and ZnO) were all about 0.4 eV too shallow (34 to 71% of their depth). HSE06's gaps of GaN and AlN are 8% too narrow, and the other hybrids' 5 to 16% too wide. Oxides' gaps may be further off.", "relaxation_energies": "Missed. 20 were too large by 0.17 eV on average (53% of the measured mean), as an offset and not a factor, and the other hybrids' were larger still. In GaN about 0.07 eV of that comes from how the measured ones are defined. Changes within a host were good to 28%, and those over 0.1 eV had the right sign in 96% of pairs. Ten phonon energies were 37% too low, largely as they leave out the ions beyond the cell.", "light": "Missed. All 16 energies were too low, by 0.45 eV on average (17%; DD-r²SCAN's missed by 12% and HISS's by 11%) and by up to 1.3 in ZnO, though changes over 0.2 eV within a host all had the right sign. Ten widths in GaN were within 11% on average, but their order was unreliable.", "cross_sections": "Missed badly. 30 of 44 got a value. The 16 that release under three times their relaxation energy were off by a median factor of 10, and by up to 10⁵. The other 14 were off by a median factor of about 6,000, and by up to 10¹⁰ or more, nearly all too low, as were all 7 at attractive centres.", "barriers": "Missed. The cross-sections' own had a value for only 11, which missed by 0.02 eV on average, or as much as their size. Of the 16 classical barriers on the curves, 8 were under 0.1 eV, and the rest were 0.12 to 2.3 eV. So a high barrier or a small cross-section here doesn't show that the real capture is slow."}, "known_error": "A random sample, of 69 levels of 25 defects, was repeated in HSE06 in a cell about twice as large, at one k-point. In gaps over 2 eV the levels moved by 0.3% of the gap on average, the relaxation energies by 1.5% of their mean and the barriers by 5% of theirs. In narrower gaps those were 1.3%, 7% and 27%, the last mostly in a few cases. Cross-sections typically moved under twofold, but at worst by over 10⁵ (in Ge). By the later, fuller set of those repeats, about one in nine distances between the minima, and one in seven Huang–Rhys factors, moved by 10% or more. Searching 26 crossings in all coordinates changed their barriers by about 20% of their mean, and lowered 5 by over 0.1 eV. In a small cell, VASP's HSE06 repeated 172 sums of the two relaxation energies to 0.3% of their mean in the wider gaps, and to 0.5% in the narrower. In one more it ended in another electronic state, and was 55% higher. A barrier that rests on an extended curve is rough. Searching 47 defects again, with three times the random moves, found a state that was over 0.1 eV lower at 5 of their 154 stable charges (3%), all in oxides.", "definitions": "Q is the mass-weighted distance along the straight line from the higher charge's minimum (x = 0) to the lower's (x = 1). A charge's relaxation energy is its energy at the other's structure above its own minimum. Its phonon energy is from the cell's curvature along Q about that minimum, and its Huang–Rhys factor counts the phonons in its relaxation. A barrier on the curves is the least classical energy at which the two states meet, with the carrier at its band's edge. Tunnelling or a crossing off the line can make a real activation energy far lower, and a repulsive centre's field adds to it. Marcus's is (released − λ)²/4λ, for the mean relaxation energy λ, where the two are within twofold. A capture is inverted if it releases more than the final charge's relaxation energy. Light's energies are vertical ones, between the level and that band's edge. They're given where they lie in the gap and both charges keep the carrier on the defect, and don't show that it glows. A width is at half height, for a Gaussian. It takes one vibration along the line for all those in the cell, and so is narrower than they would give wherever soft and stiff ones both take part. A cross-section is for direct capture by many phonons alone, into one final structure, and is the coefficient over √(3kT/m), with the density-of-states mass. It leaves out capture through excited or hydrogen-like states, other vibrations, Auger capture and light, so a real one can be far larger. The carrier is taken to be in its band, though many oxides trap holes by themselves. A host's atom between the sites, with an empty site beside it, has sometimes just swung aside by about 1 Å, with its bonds whole. A small v is a vacancy.", "notes_with_values_in_HSE06_unless_they_name_another_method": ["In this host HSE06 traps a hole with no defect, about 0.24 eV from its band's edge. So a defect binds one only by as much as its level is deeper than that."], "band_gap_eV": {"HSE06": 4.21, "DD-r²SCAN": 5.54, "HISS": 5.39, "r²SCAN": 3.02}, "level_above_valence_band_eV": {"HSE06": 3.06, "DD-r²SCAN": 3.61, "HISS": 3.48, "r²SCAN": 2.34}, "distance_between_the_minima_u½Å": {"HSE06": 1.88, "DD-r²SCAN": 1.89, "HISS": 1.89, "r²SCAN": 1.83}, "longest_move_of_an_atom_Å": {"HSE06": 0.12, "DD-r²SCAN": 0.12, "HISS": 0.12, "r²SCAN": 0.12}, "part_of_each_relaxation_energy_from_ions_beyond_the_cell_eV": 0.3, "states": [{"charge": 2, "net_spin_μB": 0, "structure_in_HSE06": "One Nb lies on a 6-fold site of Ga, with 6 O at 1.89 to 2.10 Å.", "relaxation_energy_eV": {"HSE06": 1.06, "DD-r²SCAN": 1.13, "HISS": 1.16, "r²SCAN": 0.99}, "phonon_energy_meV": {"HSE06": 44, "DD-r²SCAN": 45, "HISS": 46, "r²SCAN": 43}, "Huang_Rhys_factor": {"HSE06": 21.0, "DD-r²SCAN": 22.0, "HISS": 22.0, "r²SCAN": 20.0}}, {"charge": 1, "net_spin_μB": 1, "structure_in_HSE06": "One Nb lies on a 6-fold site of Ga, with 6 O at 1.97 to 2.14 Å.", "relaxation_is_a_rough_one_from_an_extended_curve_in": "r²SCAN", "relaxation_energy_eV": {"HSE06": 1.08, "DD-r²SCAN": 1.17, "HISS": 1.2, "r²SCAN": 0.92}, "phonon_energy_meV": {"HSE06": 43, "DD-r²SCAN": 45, "HISS": 46, "r²SCAN": 42}, "Huang_Rhys_factor": {"HSE06": 22.0, "DD-r²SCAN": 23.0, "HISS": 23.0, "r²SCAN": 19.0}}], "electron_capture": {"reaction": "Nb_Ga(+2) + e⁻ → Nb_Ga(+1)", "centre": "attractive", "energy_released_eV": {"HSE06": 1.15, "DD-r²SCAN": 1.93, "HISS": 1.91, "r²SCAN": 0.68}, "barrier_rests_on_an_extended_curve_in": "HSE06 and r²SCAN", "barrier_on_the_curves_eV": {"HSE06": 0.0, "r²SCAN": 0.02}, "Marcus's_barrier_eV": {"HSE06": 0.0, "DD-r²SCAN": 0.13, "HISS": 0.11, "r²SCAN": 0.02}, "emitted_light_eV": {"HSE06": 0.06, "DD-r²SCAN": 0.76, "HISS": 0.71}, "its_width_at_0_K_eV": {"DD-r²SCAN": 0.59}, "absorbed_light_that_frees_the_carrier_eV": {"HSE06": 2.21, "DD-r²SCAN": 3.06, "HISS": 3.07, "r²SCAN": 1.67}, "doubts_on_the_cross_section": "An attractive centre often captures much faster through its hydrogen-like states.", "direct_multiphonon_cross_section_at_300_K_cm²": {"HSE06": 8.5e-15, "DD-r²SCAN": 4.6e-16, "HISS": 7.6e-16, "r²SCAN": 4.5e-15}, "its_range_among_the_hybrids_in_decades": 1.3, "in_HSE06": {"coupling_eV_per_u½Å": 0.012, "coupling_taken_at": "Nb_Ga(+1)", "Sommerfeld_factor_at_300_K": 15.0, "coefficient_at_300_K_cm³_per_s": 1.9e-07, "cross_section_cm²": {"150 K": 1.8e-14, "450 K": 5.1e-15}, "its_activation_energy_near_300_K_eV": -0.03}}, "hole_capture": {"reaction": "Nb_Ga(+1) + h⁺ → Nb_Ga(+2)", "centre": "repulsive", "energy_released_eV": {"HSE06": 3.06, "DD-r²SCAN": 3.61, "HISS": 3.48, "r²SCAN": 2.34}, "Marcus's_barrier_eV": {"HSE06": 0.92, "DD-r²SCAN": 1.33, "HISS": 1.12, "r²SCAN": 0.5}, "emitted_light_eV": {"HSE06": 2.0, "DD-r²SCAN": 2.49, "HISS": 2.32, "r²SCAN": 1.35}, "its_width_at_0_K_eV": {"HSE06": 0.55, "DD-r²SCAN": 0.57, "HISS": 0.58, "r²SCAN": 0.53}, "absorbed_light_that_frees_the_carrier_eV": {"HSE06": 4.15, "DD-r²SCAN": 4.78, "HISS": 4.68}, "doubts_on_the_cross_section": "A point charge overstates the repulsion of so heavy or weakly screened a carrier.", "direct_multiphonon_cross_section_at_300_K_cm²": {"HSE06": "under 1e-24", "DD-r²SCAN": "under 1e-24", "HISS": "under 1e-24", "r²SCAN": "under 1e-24"}, "in_HSE06": {"coupling_eV_per_u½Å": 0.0035, "coupling_taken_at": "Nb_Ga(+2)", "Sommerfeld_factor_at_300_K": 1.4e-05}}, "agreement_between_methods": {"the_level_lies": {"in the gap's upper half": "HSE06, DD-r²SCAN, HISS and r²SCAN"}, "the_lower_barrier_on_the_curves_is": {"the electron's": "HSE06, DD-r²SCAN, HISS and r²SCAN"}, "the_electron's_capture_is": {"inverted": "HSE06, DD-r²SCAN and HISS", "not inverted": "r²SCAN"}, "the_hole's_capture_is": {"inverted": "HSE06, DD-r²SCAN, HISS and r²SCAN"}, "range_of_λ_among_the_hybrids_as_percent_of_its_mean": 10}, "atoms_in_HSE06": {"orbital_that_takes_the_carrier": "By Löwdin's projections at x = 0.5 and one k-point, which can make like atoms differ, it has 78% on Nb1 (mostly d), and 0% on the half of the atoms that is furthest from the defect.", "bonds_and_near_distances_that_change_most_Å_from_+2_to_+1": ["Ga2–O1 2.104 → 1.975", "O2–Ga1 2.102 → 1.974", "O1–Nb1 1.892 → 2.006", "O2–Nb1 1.892 → 2.006", "Ga1–O5 2.170 → 2.081", "Ga2–O6 2.159 → 2.079"], "columns": "atom | place at x = 0, in Å from the defect's middle | move to x = 1, in Å | moments at x = 0 and 1, in μB | Bader charges likewise", "nearest_atoms": ["Nb1 | 0.00 0.00 0.00 | -0.03 0.00 0.06 | 0.00 0.79 | 2.98 2.58", "O1 | 0.28 1.49 -1.13 | 0.02 0.10 0.01 | 0.00 0.03 | -1.26 -1.31", "O2 | 0.29 -1.49 -1.13 | 0.02 -0.10 0.02 | 0.00 0.03 | -1.26 -1.31", "O3 | -1.94 0.00 -0.25 | -0.04 0.00 0.00 | 0.00 0.00 | -1.29 -1.32", "O4 | 1.88 0.00 0.68 | 0.01 0.00 0.04 | 0.00 0.00 | -1.33 -1.35", "O5 | -0.19 -1.47 1.49 | 0.01 -0.12 0.01 | 0.00 0.02 | -1.34 -1.35", "O6 | -0.20 1.48 1.48 | 0.01 0.11 0.01 | 0.00 0.02 | -1.35 -1.35", "Ga1 | -0.03 -3.15 0.12 | 0.00 0.03 -0.03 | 0.00 0.02 | 2.05 2.05", "Ga2 | -0.04 3.15 0.13 | 0.01 -0.03 -0.04 | 0.00 0.02 | 2.05 2.05"]}, "curves_in_HSE06": {"columns": "x | Q in u½Å | the cell's energy in eV above its own minimum, of Nb_Ga(+2) | of Nb_Ga(+1). Brackets mark a point that the curve leaves out, as one charge's electrons are changing their state there or before it, and a dash one that wasn't obtained.", "points": ["-1.70 | -3.20 | 2.618 | –", "-1.27 | -2.39 | 1.414 | –", "-0.85 | -1.60 | 0.611 | –", "-0.42 | -0.79 | 0.147 | (1.372)", "0.00 | 0.00 | 0.000 | 0.786", "0.25 | 0.47 | 0.050 | 0.444", "0.50 | 0.94 | 0.196 | 0.198", "0.75 | 1.41 | 0.436 | 0.050", "1.00 | 1.88 | 0.766 | 0.000", "1.42 | 2.67 | 1.524 | 0.141", "1.87 | 3.51 | 2.602 | 0.602", "2.32 | 4.36 | 3.975 | 1.405", "2.79 | 5.24 | 5.705 | 2.609"]}, "host_crystal": {"primitive_cell_Å": ["0.0000 3.0398 0.0000", "-1.3888 0.0000 5.6410", "6.1283 -1.5199 0.0022"], "supercell_matrix": [[-2, -2, -1], [-4, 1, 0], [1, -1, -2]], "nearest_image_Å": 12.6, "means_over_directions_in_r²SCAN": {"optical_permittivity": 3.78, "static_permittivity": 11.0, "mean_longitudinal_optical_phonon_meV": 80}, "masses_of_one_band_and_valley_in_HSE06": {"electron": {"density_of_states": 0.27, "harmonic_mean": 0.27}, "hole": {"density_of_states": 3.7, "harmonic_mean": 3.6}}}, "run_times": ["HSE06 relaxation and search for lower electronic states in our DFT code, 2 runs (170 atoms): 340 to 436 s each on 32 vCPUs (AMD EPYC, Intel Xeon).", "HSE06 relaxation and search for lower electronic states in our DFT code (170 atoms): 22 s on one H100.", "HSE06 in our DFT code: both charges' relaxations, the points of both curves, and the searches for lower electronic states (170 atoms): 278 s on one H100.", "HSE06 relaxation of the perfect supercell, and band edges in the primitive cell, in our DFT code (170 atoms): 19 s on one H200.", "HSE06 electron–phonon couplings with the band edges in our DFT code (170 atoms): 181 s on one H100.", "DD-r²SCAN in our DFT code: both charges' relaxations, the points of both curves, and the searches for lower electronic states (170 atoms): 272 s on one H100.", "DD-r²SCAN relaxation of the perfect supercell, and band edges in the primitive cell, in our DFT code (170 atoms): 17 s on one H200.", "HISS in our DFT code: both charges' relaxations, the points of both curves, and the searches for lower electronic states (170 atoms): 270 s on one H100.", "HISS relaxation of the perfect supercell, and band edges in the primitive cell, in our DFT code (170 atoms): 51 s on one H200.", "r²SCAN in our DFT code: both charges' relaxations, the points of both curves, and the searches for lower electronic states (170 atoms): 969 s on 32 vCPUs (AMD EPYC 9755).", "r²SCAN relaxation of the perfect supercell, and band edges in the primitive cell, in our DFT code (170 atoms): 20 s on 32 vCPUs (AMD EPYC)."]}